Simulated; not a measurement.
{"formula": "Na3LiPa2Te6", "space_group": "C2/m", "property": "orbital make-up of the electronic states", "method": {"name": "r²SCAN+rVV10, with Löwdin's projections of the states", "program": "our DFT code", "known_error": "In our tests on 61 crystals, our DFT code and VASP agreed within 0.05 eV on a centre and 1 point on a share nine times in ten, but another choice of orbitals often changes a share by 10 to 60% of itself, and typically moves a centre by 0.1 eV, or by 0.3 for an early metal's d and 0.7 for a metal's p."}, "notes": ["Our DFT code projects the states on free atoms' orbitals, made orthogonal by Löwdin's method, and our own script averages over energy, so counts and shares are approximate.", "The remaining notes are on the crystal's structure and ground state.", "Few compounds of Pa have been made, so a missing competing phase is likelier than usual.", "A partly filled 5f shell has several states in r²SCAN, and a calculation can end in one that is up to 0.1 eV per atom above the lowest, with another gap and another ranking of the magnetic orders.", "Spin–orbit coupling, which is left out, splits the 5f bands of protactinium, and may change the band gap markedly.", "With moments on an open 5f shell, the gap in r²SCAN+rVV10 was typically one to two thirds of HSE06's in our tests, both without spin–orbit coupling, which may narrow them.", "r²SCAN+rVV10 can choose the wrong magnetic order, or give one to a crystal that really has none."], "caution": "The crystal's structure or ground state is in some doubt; see the notes after the results.", "values": {"filled_shells": null, "shares_of_the_band_edges_percent": null}, "structure": {"cell": {"a": 7.703, "b": 13.336, "c": 7.792, "beta": 109.26}, "sites": [["Na", "2a", 0, 0, 0], ["Na", "4g", 0, 0.3338, 0], ["Li", "2d", 0, 0.5, 0.5], ["Pa", "4h", 0, 0.1668, 0.5], ["Te", "4i", 0.242, 0, 0.7367], ["Te", "8j", 0.2466, 0.3319, 0.7351]], "relaxed_in": "r²SCAN+rVV10", "starting_structure": "a calculated one from the Alexandria database"}, "ground_state": {"method": "r²SCAN+rVV10", "program": "our DFT code", "energy_above_hull_meV_per_atom": 4, "magnetic_order": "antiferromagnetic"}, "notes_on_the_results": {"notes": ["A run for this analysis departs from the ground state's: a moment differs by 2.01 μB and the gap between the same k-points is 0.54 eV in place of 0.87. So one of the two isn't converged, or they are in different states. For that reason its figures, which follow, don't count as the crystal's values. Filled states per atom, of the shells that this analysis covers, with their centre, and in brackets their mean energies around the 10% and the 90% mark: Pa 6d, 2.5 electrons at −3.84 eV (−10.96 to −1.99); Pa 5f, 1.8 electrons at −0.85 eV (−2.54 to 0.00); Te 5s, 1.7 electrons at −10.92 eV (−11.31 to −10.08); Te 5p, 4.7 electrons at −2.50 eV (−3.74 to −1.48). Energies are from the valence-band top, and states are counted down to −12 eV, or −17 for Pa 6d, Te 5s and Te 5p. A shell may have gaps between its marks, and a little weight in a distant band can pull either one far out. The d shell of Pa is wide enough to take in part of its neighbours' states, so its count can be too high. In reality the 5f states of Pa are much changed by spin–orbit coupling and by correlation, which are left out, so their figures are only a rough guide.", "A run for this analysis departs from the ground state's: a moment differs by 2.01 μB and the gap between the same k-points is 0.54 eV in place of 0.87. So one of the two isn't converged, or they are in different states. For that reason its figures, which follow, don't count as the crystal's values. States within 0.3 eV of the valence-band top: 94% Pa 5f, 3% Te 5p and 2% Pa 6d. The highest filled state itself is 91% Pa 5f, 6% Te 5p and 2% Pa 6d. States within 0.3 eV of the conduction-band bottom: 86% Pa 5f, 8% Pa 6d and 3% Te 5p. The lowest empty state itself is 70% Pa 5f, 23% Pa 6d, 3% Te 5p and 3% in other orbitals. The analysis covers only Pa 6d, Pa 5f, Te 5s and Te 5p, so any other shell, such as the s of Na, Li and Pa, counts among the other orbitals, however large its part. In reality the 5f states of Pa are much changed by spin–orbit coupling and by correlation, which are left out, so their figures are only a rough guide.", "The remaining notes are on the crystal's structure and ground state.", "The ground state's moments on protactinium are the spins alone, without the orbital moments that spin–orbit coupling brings. The real moments on protactinium, and their order, may be quite different, or they may vanish."]}, "run_times": {"this_property": ["Our DFT code, r²SCAN+rVV10 single point with density of states (12 atoms, 100 k-points, 648-point k-mesh for the density of states, spin-polarised): 9.3 min on 16 vCPUs (Intel Xeon).", "Our DFT code, r²SCAN+rVV10 single point with density of states (12 atoms, 294 k-points, 648-point k-mesh for the density of states, spin-polarised): 11 min on 32 vCPUs (Intel Xeon).", "Together these used 8.5 vCPU-hours."]}}